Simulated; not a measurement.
{"formula": "CaYAg2", "space_group": "P4/mmm", "property": "relaxed structure and formation energy", "method": {"name": "r²SCAN", "program": "dft", "known_error": "On alloys and other crystals with few anions or none in our tests, it missed measured formation enthalpies by 0.05 eV per atom and volumes by 1.5% on average. Its competing phases and elements may have used any of our builds. Put on one zero, their energies agreed within 0.13 meV per atom in nine of ten, but about one magnetic run in fifty ended in another state."}, "notes": ["A learned potential took the relaxation's first steps, and DFT finished it. No distortion of lower symmetry was looked for, except any that an order of spins or orbitals brings, so the crystal may be unstable against one.", "The hull is built from a list of measured and predicted phases of these elements, in the same method. Most of those were relaxed by a learned potential and then loosely by DFT, which in a few left the potential's cell as it was.", "In our tests the cohesive energies of 22 transition metals missed by 0.4 eV per atom on average, and a compound carries its elements' errors in proportion.", "The states at the Fermi level are averaged over about 0.1 eV.", "The formation energy is relative to fcc Ca, hcp Y (ferromagnetic in r²SCAN, unlike the real metal; the moments lower that metal by about 40 meV per Y atom) and fcc Ag."], "values": {"formation_energy_eV_per_atom": -0.293, "energy_above_hull_meV_per_atom": 22, "cohesive_energy_eV_per_atom": 3.28, "band_gap_eV": 0.0, "states_at_fermi_level_per_eV_per_atom": 0.71, "unenhanced_sommerfeld_coefficient_mJ_per_K2_per_mol_of_atoms": 1.68, "density_g_per_cm3": 5.93, "volume_Å3_per_atom": 24.14, "magnetic_order": "none", "dimensions_of_bonding": 3, "is_polar": false, "nearest_neighbours_Å": {"Ca–Ag": 3.15, "Y–Ag": 3.15}, "neighbours": {"Ca": "8 Ag at 3.15 Å, 2 Ca at 3.58 Å and 4 Y at 3.67 Å", "Y": "8 Ag at 3.15 Å, 2 Y at 3.58 Å and 4 Ca at 3.67 Å", "Ag": "4 Ca at 3.15 Å, 4 Y at 3.15 Å and 6 Ag (2 at 3.58 and 4 at 3.67 Å)"}, "lowest_mixture_of_other_formulas": [{"formula": "CaAg", "space_group": "Pnma", "share_of_atoms": 0.5, "formation_energy_eV_per_atom": -0.308, "structure_is_by_analogy": true}, {"formula": "YAg", "space_group": "Pm-3m", "share_of_atoms": 0.5, "formation_energy_eV_per_atom": -0.323, "structure_is_from": "the Materials Project"}], "energy_above_that_mixture_meV_per_atom": 22}, "structure": {"cell": {"a": 5.194, "c": 3.579}, "sites": [["Ca", "1a", 0, 0, 0], ["Y", "1c", 0.5, 0.5, 0], ["Ag", "2e", 0, 0.5, 0.5]], "relaxed_in": "r²SCAN", "before_relaxation": {"source": "a calculated one from the Alexandria database", "space_group": "P4/mmm", "cell": {"a": 5.213, "c": 3.627}, "sites": [["Ca", "1a", 0, 0, 0], ["Y", "1c", 0.5, 0.5, 0], ["Ag", "2e", 0, 0.5, 0.5]]}}, "notes_on_the_results": {"notes": ["Another structure of this formula, one from Alexandria in space group P4/mmm too but with its atoms arranged differently, lies 9 meV per atom below the crystal. That structure has a formation energy of −0.302 eV per atom and 24.6 Å³ per atom, and is listed with 4 atoms in its primitive cell. On its own mesh of k-points, that structure's gap is zero in r²SCAN.", "The CaAg in the mixture lies 2 meV per atom below a measured form, which is in space group Cmcm (COD 1509163).", "No lower state came from starting with parallel or opposed spins."]}, "run_times": {"relaxation_and_ground_state": ["The learned potential PET-MAD, first guess at the structure, which DFT may not use (4 atoms): 10 s on 4 vCPUs (AMD EPYC).", "r²SCAN single point, 14 runs: from 5 s (4 atoms, 384 k-points, light settings) to 31 s (8 atoms, 160 k-points, spin-polarised, light settings) on 4 vCPUs (Intel Xeon), summing to 4.2 min.", "r²SCAN relaxation (4 atoms, 350 k-points, 4 steps): 11 s on 4 vCPUs (Intel Xeon).", "r²SCAN relaxation (4 atoms, 2,106 k-points, 5 steps): 11 s on 16 vCPUs (Intel Xeon).", "r²SCAN single point with band energies (4 atoms, 448 k-points, bands at 228 k-points): 14 s on 4 vCPUs (Intel Xeon).", "Together these used 22 vCPU-minutes."]}}